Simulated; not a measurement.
{"formula": "Ba3CoRu2O9", "space_group": "Cmcm", "property": "lattice thermal conductivity", "of": {"temperature_K": 600}, "method": {"name": "the phonons' Boltzmann equation with three-phonon, four-phonon and isotope scattering but none by spins, and wave-like tunnelling between branches, on forces from r²SCAN+U", "program": "The DFT code, phono3py 4.13 and FourPhonon 1.3, with our own scripts for the force constants", "known_error": "In our test of r²SCAN near 300 K on 7 crystals with such strongly damped phonons, it was typically a factor of 1.4 from the measured value, and mostly too low. None of those was a metal or a magnet, or held hydrogen."}, "notes": ["The crystal is taken as perfectly ordered, and any mixing of its elements on one kind of site, as in a solid solution, would usually lower the conductivity, and greatly if their masses differ widely.", "The conductivity is a mean over directions, for the perfect lattice as it is at 0 K, whether or not that survives to this temperature.", "The force constants were fitted to the forces in 24 randomly displaced supercells, with Born charges found by perturbation theory with PBEsol+U, on the crystal as relaxed in that, with a U of 3.32 eV on Co and 3.5 eV on Ru.", "The forces are those of the antiferromagnetic state that was calculated, at 0 K. Heat that the spins carry is left out, and so is their scattering of phonons. That scattering would lower the lattice's part, above all where the spins are disordered. In our test at 300 K, MnF₂, MnO and MnTe, and NiO and Fe₂O₃ with a U, came out at 0.7 to 1.4 times their measured conductivities, but Cr₂O₃ at 3.4 times.", "The strongest bonds set the cubic forces' share, which says little of a loosely held atom.", "The carriers' medians are weighted by the heat that each mode carries, and that of the free path needn't be the product of the other two. These medians follow whichever modes still carry the heat, so more scattering can raise them.", "Branches are counted from the lowest at each wavevector.", "The phonons' mesh has 210 wavevectors, and a listed mode's share of the heat is that of all its equivalent wavevectors together. The modes nearest Γ also stand for the longer waves that the mesh misses, so their shares, and those of the lowest frequencies, depend on the mesh. The four-phonon rates are sampled at random, so the lifetime and share of a mode that is scattered mostly that way can be far off.", "Tunnelling between branches is in the conductivity, and is left out of the shares of the heat and of the medians.", "An element's sites are numbered in the order in which the structure lists them.", "The heat capacity and the diffusivity too are the vibrations' alone.", "Wavevectors q are in the reciprocal axes of the conventional cell.", "The remaining notes are on the crystal's structure and ground state.", "The crystal's structure is within 0.1 Å of space group P6_3/mmc.", "r²SCAN+U can choose the wrong magnetic order, or give one to a crystal that really has none.", "With a U, an order of the d orbitals can distort a crystal far more than it really does."], "caution": "Some of these results are doubtful; see the notes after them.", "values": {"conductivity_W_per_m_K": 1.9, "conductivity_by_axis_W_per_m_K": {"a": 1.8, "b": 1.9, "c": 1.9}, "isotopically_pure_conductivity_W_per_m_K": 1.9, "conductivity_in_100_nm_grains_W_per_m_K": 1.6, "conductivity_by_axis_within_one_100_nm_grain_W_per_m_K": {"a": 1.6, "b": 1.7, "c": 1.6}, "frequency_below_which_heat_is_carried_in_100_nm_grains_cm-1": {"50%": 63, "90%": 317}, "percent_of_heat_by_the_lowest_three_branches_in_100_nm_grains": 45, "lattice_thermal_diffusivity_mm2_per_s": 0.65, "isochoric_heat_capacity_MJ_per_m3_K": 2.87, "heat_carriers": {"median_free_path_nm": 10, "median_speed_km_per_s": 2.6, "median_lifetime_ps": 3.6, "percent_of_heat_capacity_that_carries_half_the_heat": 0.75}, "frequency_below_which_heat_is_carried_cm-1": {"50%": 57, "90%": 250}, "percent_of_heat_by_frequency_cm-1": {"0 to 50": 38, "50 to 100": 37, "100 to 150": 8, "150 to 200": 5, "200 to 250": 2, "250 to 300": 1, "300 to 350": 1, "350 to 400": 1, "400 to 450": 1, "450 to 500": 2, "over 500": 4}, "percent_of_heat_by_branch": {"1": 15, "2": 19, "3": 14, "4": 5, "5": 13, "6": 1, "7 to 90": 33}, "modes_that_carry_the_most_heat": [{"branch": 5, "at": "q = (0, 0, 1/3)", "equivalent_wavevectors": 2, "frequency_cm-1": 44, "speed_km_per_s": 5.3, "lifetime_ps": 12, "percent_of_heat": 4.9}, {"branch": 3, "at": "q = (0, 1/5, 0)", "equivalent_wavevectors": 2, "frequency_cm-1": 37, "speed_km_per_s": 5.4, "lifetime_ps": 13, "percent_of_heat": 4.0}, {"branch": 3, "at": "q = (1/7, 0, 0)", "equivalent_wavevectors": 2, "frequency_cm-1": 44, "speed_km_per_s": 5.2, "lifetime_ps": 8.0, "percent_of_heat": 3.1}, {"branch": 3, "at": "q = (1/7, 1/5, 0)", "equivalent_wavevectors": 4, "frequency_cm-1": 57, "speed_km_per_s": 5.0, "lifetime_ps": 5.4, "percent_of_heat": 3.1}, {"branch": 5, "at": "q = (1/7, 1/5, 1/3)", "equivalent_wavevectors": 8, "frequency_cm-1": 66, "speed_km_per_s": 4.5, "lifetime_ps": 3.4, "percent_of_heat": 2.8}, {"branch": 2, "at": "q = (0, 1/5, 1/3)", "equivalent_wavevectors": 4, "frequency_cm-1": 32, "speed_km_per_s": 3.1, "lifetime_ps": 12, "percent_of_heat": 2.6}, {"branch": 5, "at": "q = (1/7, 0, 1/3)", "equivalent_wavevectors": 4, "frequency_cm-1": 57, "speed_km_per_s": 4.7, "lifetime_ps": 4.8, "percent_of_heat": 2.5}, {"branch": 2, "at": "q = (1/7, 1/5, 1/3)", "equivalent_wavevectors": 8, "frequency_cm-1": 40, "speed_km_per_s": 2.9, "lifetime_ps": 7.2, "percent_of_heat": 2.4}], "heat_capacity_weighted_anharmonic_linewidth_percent_of_frequency": 4.6, "cubic_forces_at_classical_thermal_displacements_percent_of_harmonic": 25, "four_phonon_percent_of_heat_carrying_phonons_scattering": 15, "tunnelling_percent_of_conductivity": 26}, "structure": {"cell": {"a": 5.778, "b": 9.979, "c": 14.2}, "sites": [["Ba", "4c", 0, 0.0026, 0.25], ["Ba", "8f", 0, 0.3352, 0.0892], ["Co", "4a", 0, 0, 0], ["Ru", "8f", 0, 0.331, 0.6543], ["O", "4c", 0, 0.5184, 0.25], ["O", "8f", 0, 0.1671, 0.5855], ["O", "8g", 0.2266, 0.7435, 0.25], ["O", "16h", 0.2409, 0.4113, 0.5824]], "relaxed_in": "r²SCAN+U (U = 2.3 eV on Co)", "starting_structure": "a calculated one from the Materials Project"}, "ground_state": {"method": "r²SCAN+U", "program": "dft", "energy_above_hull_meV_per_atom": 0, "magnetic_order": "antiferromagnetic"}, "notes_on_the_results": {"notes": ["The conductivity would be 15% higher without four-phonon scattering, and unchanged in the relaxation-time approximation.", "Our own correction for the longest sound waves, which phono3py's mesh samples poorly, gives 12% of the conductivity.", "The grains' walls are taken to scatter every phonon. The conductivity in grains includes 0.48 W/(m K) of tunnelling, which was calculated again with the walls' scattering added to the modes' widths. The values by axis within one grain include tunnelling.", "Tunnelling isn't calculated again for the mean values without four-phonon scattering and with one isotope of each element, but is held at 0.48 W/(m K).", "By the fitted force constants, the lowest optical mode at Γ is 57 cm⁻¹, moving the atoms mostly along a, with 54% of its kinetic energy on Ba (54% on Ba2), 20% on O (13% on O4), 15% on Ru and 11% on Co; and the lowest mode of the waves that double the cell, at q = (0, 0, 1/2), is 30 cm⁻¹, moving the atoms mostly along a, with 52% of its kinetic energy on Ba (36% on Ba2 and 16% on Ba1), 23% on Ru and 18% on O. Under 40 cm⁻¹ the fit can be off by tens of cm⁻¹, and can hide a weak instability. A mode can be low because its atoms are heavy, so these shares needn't show which atom is held most loosely.", "At 600 K its phonons are strongly damped. Heat then also shifts their frequencies, which is left out, and can change the value by a third or more.", "A separate calculation of its harmonic spectrum, by frozen waves, found no imaginary mode at its own wavevectors.", "The remaining notes are on the crystal's structure and ground state.", "The crystal's relaxation began in space group P6_3/mmc with 30 atoms in the primitive cell, and didn't keep that symmetry.", "The crystal has moments on Ru, which has no U, and in our tests on such compounds the gap in r²SCAN+U was typically a third of HSE06's.", "The ground state leaves out spin–orbit coupling, which is strong on Ru, and can change or remove the moments, and with them the order and any gap."]}, "run_times": {"this_property": ["Drawing of randomly displaced supercells: 3 s on 4 vCPUs (AMD EPYC).", "r²SCAN+U single point, 24 runs (spin-polarised): from 3.6 min (180 atoms, 3 k-points) to 33 min (300 atoms, 2 k-points) on 16 vCPUs (AMD EPYC), summing to 3.7 h.", "r²SCAN+U single point, 4 runs (300 atoms, 2×2×2 k-mesh, spin-polarised): 14 to 44 min each on 32 vCPUs (AMD EPYC), summing to 93 min.", "PBEsol+U single point, 3 runs (60 atoms, spin-polarised): from 20 s (12 k-points) to 57 s (48 k-points) on 16 vCPUs (AMD EPYC), summing to 98 s.", "PBEsol+U search for the lowest filling of the orbitals (60 atoms, 4 k-points, spin-polarised, light settings): 4.0 min on 16 vCPUs (AMD EPYC).", "PBEsol+U relaxation (60 atoms, 12 k-points, spin-polarised, 6 steps): 43 s on 16 vCPUs (AMD EPYC).", "PBEsol+U single point with band energies, 2 runs (60 atoms, 48 k-points, spin-polarised): 79 s (bands at 19 k-points) and 1.8 min (bands at 40 k-points) on 16 vCPUs (AMD EPYC).", "PBEsol+U DFPT permittivity and Born charges with their ground state (60 atoms, 36 k-points, 144-point k-mesh for the field's response in a reduced basis, spin-polarised): 34 min on 32 vCPUs (Intel Xeon).", "phono3py and FourPhonon, phonon Boltzmann transport with three-phonon scattering and randomly sampled four-phonon processes, after a fit of force constants to given forces (30 atoms, 210 three-phonon q-points): 7.1 min on 16 vCPUs (AMD EPYC).", "Together these used 131 vCPU-hours."]}}